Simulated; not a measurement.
{"formula": "BiRuS", "space_group": "P2_1/c", "property": "effective masses", "method": {"name": "r²SCAN without spin–orbit coupling or phonons, as the bare bands' conductivity masses, averaged over each edge's carriers at 300 K", "program": "The DFT code and BoltzTraP2 26.3.1", "known_error": "We have no test on the edges of a gap that may lie between d levels, whose masses depend strongly on the functional."}, "notes": ["A carrier's mass is the harmonic mean over directions.", "The distance to the next band is the least at one k-point, among the states within 0.1 eV of the edge.", "Spin–orbit coupling on its heavy atoms can change the masses markedly.", "Coordinates of k are in the reciprocal axes of the conventional cell.", "The remaining notes are on the crystal's structure and ground state.", "Without spin–orbit coupling, the gap in r²SCAN of a compound of Pb, Bi or Po can be far wider than the real one, as it is in PbTe and Bi₂Te₃."], "caution": "Some of these results are doubtful; see the notes after them.", "structure": {"cell": {"a": 6.388, "b": 6.267, "c": 6.367, "beta": 111.98}, "sites": [["Bi", "4e", 0.1489, 0.1317, 0.3689], ["Ru", "4e", 0.3056, 0.52, 0.3053], ["S", "4e", 0.3571, 0.6352, 0.6742]], "relaxed_in": "r²SCAN", "starting_structure": "a guess, made by putting other elements into another crystal's structure, and relaxing or resizing it with learned potentials"}, "values": {"electron_mass_mₑ": 0.52, "electron_masses_by_direction_mₑ": {"along b": 0.35, "at 8° from a": 0.6, "at 8° from the normal to the ab plane": 0.77}, "electron_density_of_states_mass_mₑ": 1.7, "effective_density_of_conduction_states_at_300_K_per_cm3": 5.4e+19, "conduction_bottom_at": "near k = (0.6, 0.46, −0.4)", "distance_to_the_next_conduction_band_eV": 0.0, "hole_mass_mₑ": 0.75, "hole_masses_by_direction_mₑ": {"at 9° from a": 0.51, "along b": 0.76, "at 9° from the normal to the ab plane": 1.4}, "hole_density_of_states_mass_mₑ": 0.8, "effective_density_of_valence_states_at_300_K_per_cm3": 1.8e+19, "valence_top_at": "zone-boundary point k = (0.5, 0, 0)", "distance_to_the_next_valence_band_eV": 0.11}, "ground_state": {"method": "r²SCAN", "program": "dft", "energy_above_hull_meV_per_atom": 0, "magnetic_order": "none"}, "notes_on_the_results": {"notes": ["HSE06 puts the valence top near k = (0.42, 0.47, −0.55), so the holes' masses may differ from these.", "The gap of these bands, 0.48 eV, is well under HSE06's with spin–orbit coupling, 0.84, but HSE06 can overstate the gaps of such compounds, so either may be the nearer."]}, "run_times": {"this_property": ["r²SCAN single point with band energies, 6 runs (12 atoms, 96 k-points): from 9 s (bands at 75 k-points) to 17 s (bands at 278 k-points) on 16 vCPUs (AMD EPYC), summing to 82 s.", "r²SCAN single point with band energies (12 atoms, 96 k-points, bands at 1 k-point): 15 s on 4 vCPUs (AMD EPYC).", "BoltzTraP2, band interpolation and Boltzmann transport (12 atoms, 6 bands, 623 irreducible k-points): 37 s on 4 vCPUs (AMD EPYC).", "Together these used 25 vCPU-minutes."]}}